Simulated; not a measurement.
{"formula": "TiTaMn2", "space_group": "P4/mmm", "property": "magnetic moments under pressure", "method": {"name": "r²SCAN, from cells of slightly less and more volume with the shape and atoms relaxed, at 0 K", "program": "dft", "known_error": "In our tests of r²SCAN on three strongly magnetic metals, the net moment's fall with pressure was within 12% of the measured one in two of them, but three times too small in YFe₂, and in 29 crystals whose d ln m/d ln V was 1 or more, another meta-GGA found no magnetic order in half, and typically differed by a factor of two in the rest."}, "notes": ["The values leave out spin–orbit coupling.", "The remaining notes are on the crystal's structure and ground state.", "r²SCAN can give a metal moments that are too large, or that the real one lacks, and can choose the wrong order."], "structure": {"cell": {"a": 4.258, "c": 3.013}, "sites": [["Ti", "1a", 0, 0, 0], ["Ta", "1c", 0.5, 0.5, 0], ["Mn", "2e", 0, 0.5, 0.5]], "relaxed_in": "r²SCAN", "starting_structure": "a calculated one from the Open Quantum Materials Database"}, "values": {"log_moment_slope_with_log_volume": 5.75, "hydrostatic_bulk_modulus_GPa": 204}, "ground_state": {"method": "r²SCAN", "program": "dft", "energy_above_hull_meV_per_atom": 9, "magnetic_order": "ferrimagnetic"}, "notes_on_the_results": {"notes": ["With 2% less and more volume (steps of 0.02 in ln V), and the shape and atoms relaxed, in the same magnetic order, the pressure changes by +4.30 and −3.87 GPa, which is a bulk modulus of 204 GPa. Each 1% of volume changes a by 0.33% and c by 0.33%.", "The integral of the spin density's size, which is 0.60 μB per atom, changes by −10.42% when squeezed and by +12.57% when stretched, so d ln m/d ln V is 5.75. The net moment changes by −0.029 and +0.035 μB per formula unit."]}, "run_times": {"this_property": ["r²SCAN relaxation in a fixed cell, 5 runs (4 atoms, 3,630 k-points, spin-polarised, 1 step): 12 to 17 s each on 16 vCPUs (Intel Xeon), summing to 72 s."]}}